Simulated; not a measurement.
{"formula": "BaSnO3", "space_group": "Pm-3m", "property": "an insulator's quasiparticle gap, as photoemission measures it", "method": {"name": "a repeat of G₀W₀, starting from the crystal as relaxed in r²SCAN", "program": "VASP 6.6.1", "settings": {"start": "r²SCAN"}, "as_run": ["G₀W₀ was repeated only on a coarser k-mesh and with the smaller bases, with no estimate of the repeat's own error. The corrections for finer meshes and for the largest basis are our DFT code's in both results, and are unchecked."], "by_quantity": ["band gap, least direct gap: G₀W₀ from r²SCAN"], "the_first_calculation_in_general": "One step of many-body perturbation theory corrects a starting functional's band edges for screened exchange and correlation. Excitons, phonons and spin–orbit coupling, which usually lower absorption edges, are left out. Started from r²SCAN it averaged 0.1 eV above 24 simple solids' measured gaps, and started from HSE06 0.3, scattering by 0.2. From r²SCAN, shallow filled d levels left gaps too narrow, by 1.4 eV in CuCl and 0.5 in ZnO, probably partly because our basis is incomplete. Our DFT code calculates the quasiparticle levels. Our own scripts extrapolate them in plane waves and k-points, interpolate the corrections onto the crystal's denser bands, and for heavy atoms may estimate spin–orbit coupling from its effect in r²SCAN."}, "notes": ["VASP repeated G₀W₀ from r²SCAN on the ground state's structure, with its own PAW files, on 32 k-points. VASP also repeated the runs that extrapolate the basis, up to a cutoff of 260 eV in the screening, on a coarse mesh. The corrections for finer meshes and higher cutoffs are our DFT code's."], "caution": "Some of these results are doubtful; see the notes after them.", "structure": {"cell": {"a": 4.131}, "sites": [["Ba", "1a", 0, 0, 0], ["Sn", "1b", 0.5, 0.5, 0.5], ["O", "3c", 0, 0.5, 0.5]], "relaxed_in": "r²SCAN", "starting_structure": "a measured one from the Crystallography Open Database"}, "values": {"band_gap_by_G₀W₀_from_r²SCAN_in_eV": 3.04, "least_direct_gap_by_G₀W₀_from_r²SCAN_in_eV": 3.51, "excess_of_the_least_direct_gap_over_the_band_gap_by_G₀W₀_from_r²SCAN_in_eV": 0.46}, "notes_on_the_results": {"notes": ["Band gap by G₀W₀: 3.04 eV with VASP's runs in place of those of our DFT code, against 2.97 from our DFT code alone. The least direct gap is 3.51 eV, against 3.43.", "G₀W₀ was repeated only on a coarser k-mesh and with the smaller bases, with no estimate of the repeat's own error. The corrections for finer meshes and for the largest basis are our DFT code's in both results, and are unchecked."]}, "run_times": {"this_calculation": ["VASP, G₀W₀@r²SCAN quasiparticle energies with their ground state, 4 runs (5 atoms): from 28 s (2×2×2 k-mesh, 192 bands, 100 eV screening cutoff) to 84 s (32 k-points, 192 bands, 100 eV screening cutoff) on 16 vCPUs (AMD EPYC), summing to 3.9 min."]}}